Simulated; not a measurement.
{"formula": "Hf2AuGa2", "space_group": "P4/mbm", "property": "plasma frequency and Fermi velocity", "method": {"name": "r²SCAN", "program": "The DFT code and BoltzTraP2 26.3.1", "known_error": "In our tests on 28 metals, its plasma frequencies missed the measured ones by 13% in the median and were mostly too high, most of all in the magnets Fe and FeSn, at 1.7 and 2.6 times the measured."}, "notes": ["BoltzTraP2 interpolated the bands from 120 irreducible k-points. The sums over the Fermi surface are at 300 K, without spin–orbit coupling. The plasma frequency is Drude's, unscreened. All electrons are taken to have one mean free path λ, which isn't calculated. Correlations that make electrons heavier are left out."], "structure": {"cell": {"a": 6.553, "c": 4.164}, "sites": [["Hf", "4g", 0.1665, 0.6665, 0], ["Au", "2b", 0, 0, 0.5], ["Ga", "4h", 0.3665, 0.8665, 0.5]], "relaxed_in": "r²SCAN", "starting_structure": "a calculated one from the Alexandria database"}, "values": {"plasma_frequency_eV": 2.72, "rms_fermi_velocity_1e5_m_per_s": 4.61, "resistivity_times_mean_free_path_1e-16_ohm_m2": 31.3, "lowest_plasma_frequency_eV": 1.94, "highest_plasma_frequency_eV": 3.83, "resistivity_times_mean_free_path_along_best_axis_1e-16_ohm_m2": 15.8, "resistivity_times_mean_free_path_along_worst_axis_1e-16_ohm_m2": 61.4}, "ground_state": {"method": "r²SCAN", "program": "dft", "energy_above_hull_meV_per_atom": 13, "magnetic_order": "none"}, "notes_on_the_results": {"notes": ["The plasma frequency is 1.94 eV in the ab plane and 3.83 along c, with a root mean square of 2.72. On their own k-mesh, these sums have 0.24 states per eV and atom at the Fermi level.", "The resistivity times λ is 61.4 × 10⁻¹⁶ Ω m² in the ab plane and 15.8 along c, with a harmonic mean of 31.3."]}, "run_times": {"this_property": ["r²SCAN single point with band energies (10 atoms, 250 k-points, bands at 54 k-points): 21 s on 4 vCPUs (AMD EPYC).", "r²SCAN single point with band energies, 2 runs (10 atoms, 250 k-points): 9 s (bands at 120 k-points) and 16 s (bands at 320 k-points) on 16 vCPUs (AMD EPYC).", "BoltzTraP2, band interpolation and Boltzmann transport, 2 runs (10 atoms, 5 bands): 4 s (54 irreducible k-points) and 4 s (120 irreducible k-points) on 4 vCPUs (AMD EPYC).", "Together these used 8.6 vCPU-minutes."]}}